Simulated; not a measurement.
{"title": "The resistivity that dilute Ga adds to W", "method": "Plane-wave PAW DFT in our DFT code, at 570 eV with a Fermi–Dirac smearing of 0.1 eV. In a small cell of 64 sites, r²SCAN relaxed each defect from one or more shaken starts with no symmetry, and the lowest end was searched for lower electronic and magnetic states in each functional but LAK, which is run without spin, and only where r²SCAN finds no moment. A moment that gains under 0.01 eV is dropped. That form, and up to two within 0.2 eV of it, were then relaxed with their symmetry held in a large cell of 216 sites at the crystal's own lattice, which chose between them. The resistivity is that of a lone defect in the infinite metal, to all orders in the large cell's self-consistent potential (on 4×4×4 k-points), and is averaged over its equivalent sites and orientations. One at.% is one defect for each 100 of the crystal's atoms. PBEsol, RPBE and LAK take the same structure, scaled to their own volume of the crystal. It's the cold, dilute limit, with no phonons, clusters or Kondo effect, and with no spin–orbit coupling unless that is named.", "our tests": "In our r²SCAN tests on about ten symmetric defects in six good metals, a denser mesh or a smearing of 0.04 eV changed the resistivity by at most 2%, and a cell of half the size by at most 4% (or 5% for one very weak scatterer). On 28 impurities' places, about twice as many fresh starts of the same kinds found nothing lower by more than about 0.01 eV, but other kinds of start often did. The functionals' spread is no bound on the error. Where H, B, C, N, O, F, P, S, Cl or Ar stands for a host atom, it was also searched from farther off that site. That found a lower form or pair at about one site in five, as their records say. Other guests had that search only in a few roomy hosts. About 600 of the searched sites also had a wider search in VASP, which led to a still lower form or pair at about 4% of them, so some of the rest probably have one too.", "lab check": "This method passed its lab check on elemental metals. The main method differed from the measured residual resistivities of 67 solutes and vacancies, in 12 elemental metals, by 30% on average, where our limit for passing is 35%. The 6 vacancies were off by a factor of 1.6 on average (5 too high), and the 12 solutes in cobalt by a factor of 1.6 on average (11 too low). The worst was a magnetic solute, too low by a factor of 4.9 in r²SCAN, but within a quarter in three other functionals. The main method differed from 6 less certain values, among them Ru's only two, by a factor of 2.3 on average. We found no measurement for Rh, Ir or a compound.", "host": {"formula": "W", "structure": "bcc", "space group": "Im-3m (229)", "a, b and c in r²SCAN, Å": [3.169, 3.169, 3.169]}, "defects": [{"defect": "Ga on the W site", "the added resistivity in the dilute limit, in µΩ·cm per at.%, as a mean over directions": {"r²SCAN": 9.4, "PBEsol": 7.67, "RPBE": 8.58, "LAK": 13.8}, "the methods' range, as % of their mean": 62, "that resistivity from the small cell, in r²SCAN": {"relaxed": 9.44, "with the host's atoms left on their sites": 9.42, "relaxed, with spin–orbit coupling": 13.6}, "the relaxed defect, in r²SCAN": {"nearest atoms' distances from it, Å (and those of their sites in the perfect crystal)": ["8 W at 2.77 (2.74)", "6 W at 3.14 (3.17)"], "largest move of a host atom, Å": 0.03, "swelling of the crystal at a fixed number of sites, Å³, from the stress": -1.4, "Bader charge, e": -0.03}, "search": {"starts": 1}, "doubts": ["Some of these results are doubtful; see the notes after them."], "notes_on_the_results": {"doubts": ["Spin–orbit coupling, which these values lack, raises the small cell's by 44%."]}}], "series": ["The resistivity of Ga in place of an atom in conductors for wiring", "The resistivity of foreign atoms on the W site of W"], "structures, in r²SCAN": {"crystal": {"primitive vectors, Å": [[-1.5845, 1.5845, 1.5845], [1.5845, -1.5845, 1.5845], [1.5845, 1.5845, -1.5845]], "atoms, Å": ["W 0 0 0"], "supercell, in primitive vectors": [[6, 0, 0], [0, 6, 0], [0, 0, 6]]}, "Ga on the W site": {"place in the crystal, Å": [0.0, 0.0, 0.0], "nearest atoms, from there": ["Ga 0 0 0", "W 1.6 1.6 -1.6", "W -1.6 -1.6 1.6", "W 1.6 -1.6 1.6", "W -1.6 1.6 -1.6", "W -1.6 1.6 1.6", "W 1.6 1.6 1.6", "W 1.6 -1.6 -1.6", "W -1.6 -1.6 -1.6", "W 3.135 0 0", "W -3.135 0 0", "W 0 3.135 0", "W 0 0 3.135", "W 0 -3.135 0", "W 0 0 -3.135", "W 0 -3.171 3.171", "W 0 3.171 -3.171", "W -3.171 0 3.171", "W 3.171 3.171 0", "W 3.171 0 3.171", "W -3.171 3.171 0", "W 0 3.171 3.171", "W 0 -3.171 -3.171", "W 3.171 0 -3.171", "W 3.171 -3.171 0", "W -3.171 0 -3.171", "W -3.171 -3.171 0"]}}, "run_times": ["r²SCAN relaxation of the perfect crystal in our DFT code (1 atoms): 5 s on 8 vCPUs (AMD EPYC).", "r²SCAN relaxations from several starts, without symmetry, in our DFT code (64 atoms): 1,287 s on 16 vCPUs (Intel Xeon Platinum 8488C).", "r²SCAN search for lower electronic states in our DFT code (64 atoms): 1,823 s on 16 vCPUs (AMD EPYC 9755).", "PBEsol stresses of the perfect crystal, for its volume, in our DFT code (1 atoms): 7 s on 8 vCPUs (AMD EPYC).", "PBEsol search for lower electronic states in our DFT code (64 atoms): 254 s on 16 vCPUs (Intel Xeon 6975P-C).", "RPBE stresses of the perfect crystal, for its volume, in our DFT code (1 atoms): 7 s on 8 vCPUs (AMD EPYC).", "RPBE search for lower electronic states in our DFT code (64 atoms): 279 s on 16 vCPUs (Intel Xeon 6975P-C).", "r²SCAN relaxation in our DFT code (216 atoms): 319 s on 16 vCPUs (Intel Xeon).", "r²SCAN residual resistivity in our DFT code, 3 runs (64 to 216 atoms): 70 to 379 s each on 16 vCPUs (AMD EPYC, AMD EPYC 9755, Intel Xeon 6975P-C).", "PBEsol residual resistivity in our DFT code (216 atoms): 315 s on 16 vCPUs (AMD EPYC).", "RPBE residual resistivity in our DFT code (216 atoms): 457 s on 16 vCPUs (Intel Xeon).", "LAK stresses of the perfect crystal, for its volume, in our DFT code (1 atoms): 7 s on 8 vCPUs (AMD EPYC).", "LAK residual resistivity in our DFT code, in which at least one calculation stopped for want of memory: 323 s on 16 vCPUs (Intel Xeon 6975P-C).", "LAK residual resistivity in our DFT code (216 atoms): 196 s on 32 vCPUs (AMD EPYC).", "r²SCAN+SOC residual resistivity in our DFT code (64 atoms): 411 s on 16 vCPUs (Intel Xeon 6975P-C).", "r²SCAN single point on the perfect supercell in our DFT code, 2 runs (64 to 216 atoms): 17 to 57 s each on 16 vCPUs (AMD EPYC).", "PBEsol single point on the perfect supercell in our DFT code (216 atoms): 54 s on 16 vCPUs (AMD EPYC).", "RPBE single point on the perfect supercell in our DFT code (216 atoms): 72 s on 16 vCPUs (AMD EPYC).", "r²SCAN stresses of the perfect crystal, for its volume, in our DFT code (1 atoms): 6 s on 8 vCPUs (AMD EPYC)."]}